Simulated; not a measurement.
{"material": "amorphous As₁₈Se₈₂", "family": "selector and phase-change alloys", "design": {"base": "Se", "second": "As", "second_percent": 18, "third": null, "third_percent": 0, "fourth": null, "fourth_percent": 0}, "nominal_atomic_percent": {"As": 18.0, "Se": 82.0}, "method": "One cell of this glass, which learned potentials quenched from the melt and DFT then relaxed. One cell's values scatter about the glass's. The melts were cooled under a load, which was chosen to bring six trial glasses near their measured densities. So fast a quench leaves more disorder than a real glass has, and the composition may really crystallise or unmix. VASP then calculated the cells in r²SCAN+rVV10 at one k-point, without spin. A learned potential proposes how the ions follow a strain or a field, and directions in which it slides are pinned. That can leave one cell's modulus a fifth too high. The moduli are Voigt's averages, an upper bound. Neighbours are counted within 0.4 Å of the sum of their covalent radii but not across four-membered rings, and their means are over the atoms. The mean bond length averages each kind of bond's median. The formation energy is from the elements' crystals and molecules, with no correction. The electrons' responses are plain r²SCAN's. The spectrum is of independent electrons on a finer mesh, with the empty bands raised by HSE06's shift. Tauc's line is fitted where α is 100,000 to 400,000 per cm. The index is at 1550 nm, from that spectrum alone. The index leaves out the defects' absorption, below the Tauc gap or under 0.25 eV in r²SCAN. A nearly gapless cell's index can be a fifth from the others'.", "check_against_measurements": {"summary": "Against measurements on chalcogenide films and glasses, this method's mean error, and its root-mean-square error in a change, were: density 3% low and 4% (32 cases, and 1 with no value); Young's modulus 14% low and 20% (32 cases); index 7% high and 11% (18 cases); dielectric constant κ 4% high and 24% (8 cases, and 2 with no value); Tauc gap 22% low and 29% (27 cases). Over amorphous materials of all sorts, they were 1% high and 2% for 50 bond lengths, and 1% high and 13% for 53 coordination numbers. Between like materials the Tauc gap did no better than predicting no change. There were too few cases to judge dielectric constant κ. No formation energy or thermal conductivity was compared.", "properties": {"density": {"bar": "met", "least_change_taken_as_resolved": "10%"}, "Young's modulus": {"bar": "missed, with an error in a change of 20%, against a bar of 13% and 44% for predicting no change", "least_change_taken_as_resolved": "22%"}, "refractive index": {"bar": "missed, with an error in a change of 11%, against a bar of 3.5% and 22% for predicting no change", "least_change_taken_as_resolved": "13%"}, "mean bond length": {"bar": "missed, with an error in a change of 2.7% among films, against a bar of 2% and 22% for predicting no change", "least_change_taken_as_resolved": "4%"}, "mean coordination number": {"bar": "missed, with an error in a change of 13% (15% among films), against a bar of 10% and 69% for predicting no change", "least_change_taken_as_resolved": "17%"}}, "failed": {"Tauc gap, between like materials": "an error in a change of 29%, against a bar of 9% and 24% for predicting no change"}}, "atoms_in_the_cell": {"As": 18, "Se": 82}, "density_g_per_cm3": 4.269, "youngs_modulus_gpa": 12.202, "mean_coordination": 2.18, "mean_bond_length_angstrom": 2.391, "formation_energy_ev_per_atom": 0.04, "static_dielectric_constant": 9.288, "refractive_index": 2.737, "tauc_gap_ev": 1.531, "bulk_modulus_gpa": 11.025, "shear_modulus_gpa": 4.638, "electronic_dielectric_constant": 7.356, "hse06_gap_between_levels_at_gamma_ev": 1.579, "failures": [], "structure_from_the_learned_potential": {"cubic_cell_side_angstrom": 14.393, "positions_angstrom": {"As": [[0.668, 8.344, 0.186], [0.299, 1.365, 0.519], [0.353, 6.409, 8.518], [10.106, 12.564, 2.593], [1.822, 6.155, 2.374], [7.52, 5.727, 13.385], [7.173, 5.313, 5.3], [3.431, 8.057, 12.449], [1.834, 6.887, 5.585], [9.58, 10.537, 10.001], [7.438, 10.003, 2.603], [8.455, 6.77, 8.541], [3.619, 0.533, 11.289], [12.529, 4.289, 0.575], [1.316, 12.931, 6.078], [5.31, 10.882, 5.108], [7.382, 0.086, 5.868], [13.805, 3.373, 3.758]], "Se": [[10.396, 2.616, 11.205], [8.762, 2.147, 0.511], [6.85, 2.613, 13.631], [7.604, 8.29, 13.512], [7.82, 0.794, 2.166], [8.468, 3.741, 4.029], [4.434, 5.926, 12.06], [6.155, 6.597, 10.545], [11.11, 10.746, 8.1], [10.719, 8.714, 11.256], [2.727, 1.149, 0.458], [12.984, 10.179, 3.375], [10.134, 12.514, 11.246], [10.954, 13.548, 0.526], [12.374, 13.018, 10.433], [8.788, 7.04, 4.906], [7.725, 11.027, 4.732], [2.994, 8.829, 10.179], [4.65, 13.402, 12.836], [11.928, 5.328, 8.926], [2.821, 12.013, 2.584], [10.801, 7.234, 8.129], [10.825, 4.085, 6.26], [14.032, 3.099, 11.65], [7.071, 1.147, 11.801], [6.595, 2.437, 3.311], [7.403, 11.59, 7.993], [8.27, 2.386, 10.2], [3.223, 1.067, 4.625], [14.295, 11.85, 0.441], [14.182, 9.406, 6.428], [7.079, 5.673, 1.351], [1.371, 8.155, 3.601], [12.189, 12.322, 3.847], [7.486, 13.934, 8.203], [9.729, 0.62, 5.352], [9.861, 9.232, 13.341], [6.64, 8.795, 11.38], [12.716, 7.839, 0.079], [7.921, 4.661, 7.543], [3.222, 2.29, 12.871], [5.033, 8.551, 4.479], [1.311, 1.74, 8.585], [4.274, 3.927, 8.796], [4.976, 13.037, 2.587], [4.879, 4.942, 1.276], [12.088, 11.895, 13.779], [1.264, 11.568, 8.088], [3.839, 7.054, 1.371], [2.3, 3.6, 7.518], [2.946, 12.366, 9.494], [5.363, 1.89, 8.58], [13.812, 8.612, 8.584], [5.951, 12.413, 11.077], [13.042, 4.685, 5.623], [6.367, 11.746, 1.219], [6.031, 2.076, 6.245], [2.68, 4.994, 4.308], [12.245, 8.813, 5.1], [2.266, 11.13, 4.692], [0.686, 10.353, 13.219], [1.218, 0.402, 3.601], [9.758, 10.283, 1.99], [7.962, 8.269, 6.731], [9.812, 5.297, 13.846], [10.448, 4.934, 11.601], [3.302, 14.122, 6.638], [5.285, 10.691, 7.565], [13.992, 0.894, 12.661], [1.353, 6.884, 12.811], [13.864, 1.283, 4.925], [1.531, 13.707, 10.988], [13.507, 6.123, 10.581], [11.84, 2.924, 2.422], [0.503, 3.751, 0.419], [10.752, 1.838, 7.055], [12.598, 6.33, 1.872], [2.687, 6.795, 9.078], [3.908, 7.832, 6.436], [13.626, 2.393, 9.475], [11.742, 13.009, 8.205], [7.63, 11.4, 12.306]]}}, "structure_relaxed_by_dft": {"cubic_cell_side_angstrom": 14.492, "positions_angstrom": {"As": [[0.695, 8.32, 0.236], [0.296, 1.35, 0.55], [0.382, 6.391, 8.544], [10.129, 12.556, 2.586], [1.907, 6.231, 2.407], [7.548, 5.811, 13.497], [7.229, 5.388, 5.279], [3.448, 8.175, 12.417], [1.888, 7.002, 5.662], [9.743, 10.491, 10.011], [7.411, 10.049, 2.652], [8.537, 6.902, 8.522], [3.535, 0.504, 11.311], [12.517, 4.227, 0.673], [1.375, 13.107, 6.112], [5.335, 11.14, 5.387], [7.384, 0.159, 5.911], [13.901, 3.479, 3.845]], "Se": [[10.427, 2.738, 11.354], [8.755, 2.11, 0.409], [6.885, 2.74, 13.644], [7.604, 8.438, 13.508], [7.773, 0.828, 2.111], [8.489, 3.769, 4.028], [4.49, 6.033, 12.127], [6.23, 6.585, 10.613], [11.329, 10.728, 8.176], [10.846, 8.674, 11.396], [2.748, 1.253, 0.395], [12.999, 10.147, 3.33], [10.23, 12.483, 11.265], [10.974, 13.472, 0.483], [12.432, 13.061, 10.476], [8.867, 7.083, 4.871], [7.665, 11.319, 4.658], [2.992, 8.823, 10.095], [4.773, 13.676, 12.913], [11.971, 5.366, 9.003], [2.748, 12.058, 2.578], [10.904, 7.276, 8.089], [10.847, 4.07, 6.288], [14.019, 3.083, 11.773], [7.046, 1.222, 11.833], [6.601, 2.496, 3.256], [7.858, 11.818, 7.902], [8.327, 2.504, 10.297], [3.377, 1.104, 4.664], [14.406, 11.856, 0.564], [14.321, 9.433, 6.396], [7.177, 5.873, 1.397], [1.359, 8.201, 3.662], [12.241, 12.319, 3.787], [7.64, 14.136, 8.245], [9.726, 0.636, 5.329], [9.925, 9.293, 13.411], [6.73, 8.896, 11.359], [12.834, 7.8, 0.075], [7.941, 4.793, 7.587], [3.094, 2.307, 12.833], [5.006, 8.872, 4.539], [1.218, 1.606, 8.696], [4.22, 3.82, 8.927], [4.972, 12.974, 2.587], [5.011, 5.063, 1.362], [12.219, 11.818, 13.953], [1.379, 11.631, 8.079], [3.928, 7.17, 1.445], [2.281, 3.402, 7.608], [2.944, 12.254, 9.717], [5.483, 1.887, 8.661], [13.98, 8.623, 8.559], [6.022, 12.679, 11.113], [13.116, 4.552, 5.867], [6.272, 11.676, 1.166], [6.071, 2.172, 6.324], [2.714, 5.081, 4.371], [12.337, 8.829, 5.121], [2.213, 11.253, 4.708], [0.743, 10.392, 13.452], [1.358, 0.445, 3.646], [9.747, 10.255, 2.06], [8.012, 8.357, 6.649], [9.84, 5.43, 13.973], [10.49, 5.063, 11.722], [3.412, 14.232, 6.659], [5.774, 10.748, 7.833], [13.93, 0.913, 12.84], [1.409, 6.968, 12.881], [14.168, 1.403, 5.002], [1.556, 13.596, 11.176], [13.575, 6.173, 10.598], [11.865, 3.0, 2.638], [0.407, 3.744, 0.517], [10.696, 1.833, 7.087], [12.628, 6.324, 1.889], [2.728, 6.737, 9.1], [3.952, 8.031, 6.488], [13.651, 2.345, 9.594], [11.834, 13.042, 8.239], [7.565, 11.455, 12.306]]}}, "run_times": ["melt and quench on a learned NEP in LAMMPS, and an anneal on PET-MAD-S 1.6, 6 runs (100 atoms): 701 to 837 s each on 4 vCPUs (Intel Xeon).", "r²SCAN+rVV10 relaxation in VASP, 6 runs (100 atoms): 548 to 2,835 s each on 16 vCPUs (AMD EPYC, Intel Xeon).", "r²SCAN response to a field in VASP, 4 runs (100 atoms): 1,066 to 1,596 s each on 16 vCPUs (Intel Xeon).", "r²SCAN+rVV10 force constants in VASP, 4 runs (100 atoms): 445 to 817 s each on 16 vCPUs (AMD EPYC, Intel Xeon).", "r²SCAN+rVV10 elastic constants in VASP, 6 runs (100 atoms): 660 to 1,261 s each on 16 vCPUs (AMD EPYC, Intel Xeon).", "HSE06 levels in VASP, 4 runs (100 atoms): 152 to 250 s each on 16 vCPUs (AMD EPYC, Intel Xeon).", "r²SCAN optical spectrum in VASP, 4 runs (100 atoms): 513 to 660 s each on 16 vCPUs (AMD EPYC, Intel Xeon)."]}